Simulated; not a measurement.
{"formula": "Bi2ZnTiO6", "space_group": "P4mm", "property": "orbital make-up of the electronic states", "method": {"name": "r²SCAN+rVV10, with Löwdin's projections of the states", "program": "our DFT code", "known_error": "In our tests on 61 crystals, our DFT code and VASP agreed within 0.05 eV on a centre and 1 point on a share nine times in ten, but another choice of orbitals often changes a share by 10 to 60% of itself, and typically moves a centre by 0.1 eV, or by 0.3 for an early metal's d and 0.7 for a metal's p."}, "notes": ["Our DFT code projects the states on free atoms' orbitals, made orthogonal by Löwdin's method, and our own script averages over energy, so counts and shares are approximate.", "A shell's centre is the mean energy of the middle 80% of its filled states, over all its element's atoms, and its marks are the means around their 10% and 90% points. Its count includes its share of the bonds, so a formally empty shell has one too.", "What a shell has below the lowest energy that is counted, as in the 2s bands of N, O and F, is left out, so its count can be short.", "In our tests against measurement (in arXiv:1505.05245 and arXiv:2007.11150), r²SCAN put the d states of Zn and Cd 1.6 to 3.2 eV too high.", "Energies are from the valence-band top, and states are counted down to −12 eV, or −17 for Bi 6s and Zn 3d. A shell may have gaps between its marks, so its centre is a mean and needn't be a level. Weight in a distant band can pull a mark far out, and the centre too.", "The shares of the highest filled and the lowest empty state are means over any states that are degenerate with them. Those within 0.3 eV can differ, since a flatter band nearby can outweigh that state.", "The rest of the states lies in shells that aren't named, such as most elements' outer s, or in no orbital, as between the atoms. Most metals' empty p shells aren't projected on, so their neighbours' counts and shares take in part of that weight.", "These states are calculated without spin–orbit coupling, which would split Bi 6p.", "The remaining notes are on the crystal's structure and ground state.", "The gap in r²SCAN+rVV10 is typically 20 to 30% too narrow, by our tests.", "With spin–orbit coupling a gap in r²SCAN+rVV10 is usually too narrow, so it needn't be nearer the real one than the gap without."], "structure": {"cell": {"a": 3.748, "c": 9.48}, "sites": [["Bi", "1a", 0, 0, 0], ["Bi", "1a", 0, 0, 0.468], ["Zn", "1b", 0.5, 0.5, 0.2083], ["Ti", "1b", 0.5, 0.5, 0.6852], ["O", "1b", 0.5, 0.5, 0.4124], ["O", "1b", 0.5, 0.5, 0.8644], ["O", "2c", 0.5, 0, 0.1252], ["O", "2c", 0.5, 0, 0.6244]], "relaxed_in": "r²SCAN+rVV10", "starting_structure": "a calculated one from the Materials Project"}, "values": {"filled_shells": {"Bi 6s": {"electrons_per_atom": 1.8, "centre_eV": -9.54, "lower_mark_eV": -11.2, "upper_mark_eV": -2.7}, "Bi 6p": {"electrons_per_atom": 1.4, "centre_eV": -4.55, "lower_mark_eV": -6.3, "upper_mark_eV": -2.0}, "Zn 3d": {"electrons_per_atom": 9.9, "centre_eV": -4.85, "lower_mark_eV": -6.1, "upper_mark_eV": -2.5}, "Ti 3d": {"electrons_per_atom": 2.0, "centre_eV": -4.67, "lower_mark_eV": -6.3, "upper_mark_eV": -2.7}, "O 2p": {"electrons_per_atom": 5.0, "centre_eV": -3.71, "lower_mark_eV": -6.3, "upper_mark_eV": -1.5}}, "shares_within_0.3_eV_of_the_valence_band_top_percent": {"O 2p": 80, "Zn 3d": 18, "Bi 6p": 1, "the rest": 1}, "shares_within_0.3_eV_of_the_conduction_band_bottom_percent": {"Ti 3d": 49, "Bi 6p": 36, "O 2p": 5, "Bi 6s": 1, "the rest": 9}, "shares_of_the_highest_filled_state_percent": {"O 2p": 82, "Zn 3d": 17, "the rest": 1}, "shares_of_the_lowest_empty_state_percent": {"Bi 6p": 72, "O 2p": 7, "Ti 3d": 2, "Bi 6s": 1, "the rest": 17}}, "ground_state": {"method": "r²SCAN+rVV10", "program": "our DFT code", "energy_above_hull_meV_per_atom": 69, "magnetic_order": "none"}, "notes_on_the_results": {"notes": ["The remaining notes are on the crystal's structure and ground state.", "Another structure of this formula, one from the Materials Project in space group Cm, lies 28 meV per atom below the crystal."]}, "run_times": {"this_property": ["Our DFT code, r²SCAN+rVV10 single point with density of states (10 atoms, 147 k-points, 1,350-point k-mesh for the density of states): 21 s on 16 vCPUs (Intel Xeon)."]}}